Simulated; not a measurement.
{"formula": "V6Mo5Fe", "space_group": "Immm", "property": "magnetocrystalline anisotropy and orbital moments", "method": {"name": "r²SCAN with spin–orbit coupling, in the projected form, by second variation, summed by tetrahedra", "program": "dft", "known_error": "On 20 ferromagnetic metals in our tests, given their measured structures and orders, it had the measured easy direction for 16 and the anisotropy constant within a factor of two for 10, but another order can reverse its sign. r²SCAN has no unique form for spins that can tilt. On 60 random magnets with small cells, in the DFT code but with smearing, older PAW data and coarser k-meshes, the spin–orbit part in its multicollinear form, which we trust less, differed from the projected form's by a median of 21%, and had the other sign for 6. In the projected form, second variation came within 10% of self-consistent runs for 56 of the 58 of those that had both."}, "notes": ["The anisotropy is for 0 K, and includes the dipolar energy. We haven't tested the orbital moments against measurements.", "An element's sites are numbered as they come in the structure.", "The remaining notes are on the crystal's structure and ground state.", "r²SCAN puts the magnetic metals Cr, Fe and Co too low in energy beside many of their compounds, so one that has been made can seem unstable, most of all where that element is among its competing phases.", "r²SCAN can give a metal moments that are too large, or that the real one lacks, and can choose the wrong order."], "values": {"anisotropy_constant_MJ_per_m3": 0.078, "anisotropy_energy_meV_per_magnetic_atom": 0.082, "easy_axis": "c", "direction_is_clear_of_the_k_point_error": true, "orbital_moments_μB": {"spins along c": {"V1": -0.021, "V2": -0.01, "Mo2": -0.002, "Fe": 0.052}, "spins along b": {"V1": -0.016, "V2": -0.011, "Mo2": -0.002, "Fe": 0.053}}}, "structure": {"cell": {"a": 4.288, "b": 6.067, "c": 12.891}, "sites": [["V", "4g", 0, 0.2512, 0], ["V", "8l", 0, 0.25, 0.3341], ["Mo", "2b", 0, 0.5, 0.5], ["Mo", "4i", 0, 0, 0.1672], ["Mo", "4j", 0.5, 0, 0.337], ["Fe", "2c", 0.5, 0.5, 0]], "relaxed_in": "r²SCAN", "starting_structure": "a calculated one from the Alexandria database"}, "ground_state": {"method": "r²SCAN", "program": "dft", "energy_above_hull_meV_per_atom": 25, "magnetic_order": "ferrimagnetic"}, "notes_on_the_results": {"notes": ["Spin–orbit coupling is added to the collinear state by second variation. In r²SCAN the spin moments within atomic spheres are V1 −0.50, V2 −0.32, Mo1 0.18, Mo2 0.13, Mo3 0.19, Fe 2.18 μB. The magnetic atoms are taken to be those of Fe.", "The easiest direction is c. Spins along b cost 0.082 meV per magnetic atom more, and along a, the hardest, 0.082. The barrier between the first two is K = 0.078 MJ/m³, to within about 0.033 from the k-points and how they are summed.", "In meV per magnetic atom, the energy along b less that along c is made of +0.077 from spin–orbit coupling in second variation with smearing, +0.001 from removing the smearing and +0.004 from the dipolar fields between the atoms (without a sample's shape). Half the change in each element's spin–orbit energy is V −0.020, Mo +0.088, Fe −0.001. That splits what two elements cause together equally between them, and would add up to the first part if second order were exact.", "Orbital moments are means over a site's atoms, projected on orthogonalised (Löwdin) atomic orbitals, in second variation, and positive where parallel to the atom's spin.", "The dipolar part is summed over the spin density of the run without spin–orbit coupling. It leaves out each atom's field on itself, taking an atom to be all the points that lie nearest to it.", "In its projected form, r²SCAN sees the spin density only along the direction that is being tested, so a tilt of the spins away from that direction has no exchange field.", "The finest k-mesh has 1,944 points. The directions' energies are summed on it by tetrahedra, which have no smearing but converge more slowly with the k-mesh. The density, the spin and orbital moments and the elements' shares have a Gaussian smearing of 0.1 eV. The PAW data and the cutoff, of 561 eV, are the defaults of the DFT code."]}, "run_times": {"this_property": ["r²SCAN single point (12 atoms, 243 k-points, spin-polarised): 28 s on 8 vCPUs (Intel Xeon).", "NumPy and SciPy, dipolar sum over the spin density: 6 s on 8 vCPUs (Intel Xeon).", "r²SCAN single point with force-theorem magnetic anisotropy, continued from the converged state (12 atoms, 243 k-points, 1,944-point k-mesh for the non-self-consistent bands, spin-polarised): 6.2 min on 8 vCPUs (Intel Xeon).", "Together these used 54 vCPU-minutes."]}}